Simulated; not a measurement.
{"material": "amorphous Al₀.₅Si₀.₅N₁.₁₇ on Si", "family": "amorphous insulators on silicon, germanium and other cubic channels", "design": {"channel": "Si", "host": "Al", "guest": "Si", "share": 0.5, "nitrogen": 1}, "what": "one periodic stack of amorphous Al₀.₅Si₀.₅N₁.₁₇ and Si(001), with two interfaces", "formula": "Al37N97Si125", "method": "A stack is periodic, with two abrupt interfaces on Si(001), and has no native oxide, interlayer, hydrogen or fixed charge. The insulator has just enough extra anions to take the electrons of the faces' cut bonds. The insulator was melted and quenched between the faces by the learned potential PET-MAD, with every mass set to 25 u, under restraints that keep the channel whole, its back bonds free of anions, the anions apart and the film unpolarised. Then r²SCAN relaxed it for up to about eight steps at one k-point, with the channel's inner planes held, and lined up the two sides by the potentials at their atoms. The insulator's edges are medians over 5 cells of the glass alone, which PET-MAD quenched and r²SCAN relaxed. They are from PBE0 with 1/ε∞ of exact exchange, in one snapshot of PET-MAD's zero-point and 300 K vibrations. The channel's edges are HSE06's at r²SCAN's lattice, with the valence edge raised as spin–orbit coupling raises r²SCAN's. The code is our DFT code, but for the channel's lattice and spin–orbit shift and the glass's ε∞, which are VASP's.", "check_against_measurements": {"summary": "This method failed its check, against internal photoemission from one group on 12 channels and photoemission from seven groups on silicon. Between channels, a change in the insulator's conduction edge over the channel's valence edge was 0.68 eV off (root mean square), where 0.5 was allowed and predicting no change gives 0.70. A change of insulator was 0.69 eV off for electrons, against 0.64, and 0.87 for holes, against 0.92. Without silica, both were about twice as far off as predicting no change. Against internal photoemission, the conduction edges of insulators other than silica lay 0.5 eV too low on silicon, on average, and 0.5 eV too high on germanium. Barriers for holes were 0.7 eV too high on average, and Al₂O₃'s and HfO₂'s on silicon 0.9 to 2.3 eV too high. Nine of the alloy channels weren't compared, SiGe among them. The channel's gap, which the barrier for electrons subtracts, is unchecked, as are the density, the permittivity and the bonds.", "properties": {}}, "caveats": ["The potential feels no long-range field, and it sets where the ions near the interface end up, and so the interface's dipole. Melting eight pairs again in r²SCAN moved their mean barriers by up to 0.7 eV, and the standard errors leave that out.", "A stack has a gap if r²SCAN gives it over 0.3 eV at its one k-point. The others are averaged in, and the mean is unsound if they are the majority.", "By our own rule, a cell is partly crystallised if its cations' strongest Bragg peak is over half a perfect crystal's. Glassy ones have 0.15 to 0.4 of it, and some lie between.", "The hybrid's gaps of these glasses can miss those of real films by about 2 eV either way. Silica's is 9.9 eV against a measured 8.9 (Afanas'ev and Stesmans, 2000)."], "against_photoemission": "This very pair wasn't compared. In the check's AlN on Si, the insulator's conduction edge over the channel's valence edge is 1.70 eV below one group's measured value, and the barrier for holes is 0.53 eV below what follows from that group's gap of the insulator. This design may miss by another amount.", "this_stack": {"electron_barrier_ev": 0.838, "hole_barrier_ev": 2.308, "r2scan_gap_at_one_k_point_ev": 1.006}, "mean_of_all_stacks": {"electron_barrier_ev": null, "hole_barrier_ev": null, "percent_with_a_gap": 30.0}, "partly_crystallised": false, "strongest_bragg_peak_of_the_cations": 0.28, "mean_atom_of_the_channel_faces": {"bonds_to_insulator_anions": 1.938, "bonds_to_insulator_cations": 0.375, "bonds_along_the_face": 0.0, "share_with_under_four_bonds": 0.125}, "largest_force_left_ev_angstrom": 0.545, "quench_ps": 13.8, "structure_from_learned_potential": {"lattice_angstrom": [[10.88, 0.0, 0.0], [0.0, 10.88, 0.0], [0.0, 0.0, 32.265]], "sites_fractional": [["Si", 0.0199, 0.0304, 0.4055], ["Si", 0.3055, 0.2958, 0.4207], ["Si", 0.0294, 0.4778, 0.4252], ["Si", 0.2171, 0.7211, 0.4297], ["Si", 0.5139, 0.0037, 0.4221], ["Si", 0.6991, 0.2348, 0.4305], ["Si", 0.4981, 0.506, 0.4131], ["Si", 0.716, 0.7001, 0.4296], ["Si", 0.1417, 0.3687, 0.3768], ["Si", 0.3793, 0.1235, 0.3817], ["Si", 0.1189, 0.8577, 0.3802], ["Si", 0.3688, 0.6414, 0.3797], ["Si", 0.6153, 0.3639, 0.3766], ["Si", 0.8512, 0.1356, 0.3825], ["Si", 0.6255, 0.8571, 0.3833], ["Si", 0.8745, 0.6043, 0.3875], ["Si", 0.9971, 0.2489, 0.3388], ["Si", 0.248, 0.9963, 0.3399], ["Si", 0.9888, 0.7371, 0.3394], ["Si", 0.2536, 0.5063, 0.3366], ["Si", 0.4942, 0.242, 0.3351], ["Si", 0.7449, 0.9944, 0.3397], ["Si", 0.4985, 0.7539, 0.3368], ["Si", 0.7506, 0.4934, 0.3393], ["Si", 0.125, 0.125, 0.295], ["Si", 0.375, 0.375, 0.295], ["Si", 0.125, 0.625, 0.295], ["Si", 0.375, 0.875, 0.295], ["Si", 0.625, 0.125, 0.295], ["Si", 0.875, 0.375, 0.295], ["Si", 0.625, 0.625, 0.295], ["Si", 0.875, 0.875, 0.295], ["Si", 0.0, 0.0, 0.2529], ["Si", 0.25, 0.25, 0.2529], ["Si", 0.0, 0.5, 0.2529], ["Si", 0.25, 0.75, 0.2529], ["Si", 0.5, 0.0, 0.2529], ["Si", 0.75, 0.25, 0.2529], ["Si", 0.5, 0.5, 0.2529], ["Si", 0.75, 0.75, 0.2529], ["Si", 0.125, 0.375, 0.2107], ["Si", 0.375, 0.125, 0.2107], ["Si", 0.125, 0.875, 0.2107], ["Si", 0.375, 0.625, 0.2107], ["Si", 0.625, 0.375, 0.2107], ["Si", 0.875, 0.125, 0.2107], ["Si", 0.625, 0.875, 0.2107], ["Si", 0.875, 0.625, 0.2107], ["Si", 0.0, 0.25, 0.1686], ["Si", 0.25, 0.0, 0.1686], ["Si", 0.0, 0.75, 0.1686], ["Si", 0.25, 0.5, 0.1686], ["Si", 0.5, 0.25, 0.1686], ["Si", 0.75, 0.0, 0.1686], ["Si", 0.5, 0.75, 0.1686], ["Si", 0.75, 0.5, 0.1686], ["Si", 0.125, 0.125, 0.1264], ["Si", 0.375, 0.375, 0.1264], ["Si", 0.125, 0.625, 0.1264], ["Si", 0.375, 0.875, 0.1264], ["Si", 0.625, 0.125, 0.1264], ["Si", 0.875, 0.375, 0.1264], ["Si", 0.625, 0.625, 0.1264], ["Si", 0.875, 0.875, 0.1264], ["Si", 0.002, 0.0067, 0.082], ["Si", 0.2468, 0.2551, 0.0843], ["Si", 0.9946, 0.5063, 0.0851], ["Si", 0.2534, 0.7549, 0.0823], ["Si", 0.5079, 0.9882, 0.0826], ["Si", 0.7628, 0.2394, 0.0848], ["Si", 0.498, 0.4991, 0.0874], ["Si", 0.7412, 0.7586, 0.0842], ["Si", 0.1189, 0.3842, 0.0426], ["Si", 0.3879, 0.1321, 0.0485], ["Si", 0.1394, 0.897, 0.0403], ["Si", 0.3784, 0.6153, 0.0425], ["Si", 0.6382, 0.3804, 0.0522], ["Si", 0.8863, 0.1295, 0.034], ["Si", 0.6245, 0.8591, 0.0321], ["Si", 0.8682, 0.6378, 0.0451], ["Si", 0.9729, 0.3154, 0.9946], ["Si", 0.2691, 0.0432, 0.9985], ["Si", 0.0084, 0.7568, 0.0074], ["Si", 0.218, 0.5309, 0.0011], ["Si", 0.5381, 0.2408, 0.0114], ["Si", 0.7348, 0.0175, 0.9936], ["Si", 0.5259, 0.6691, 0.9915], ["Si", 0.7474, 0.4999, 0.0061], ["Al", 0.335, 0.9336, 0.6364], ["N", 0.6376, 0.8637, 0.8687], ["N", 0.7303, 0.3275, 0.4724], ["N", 0.1939, 0.4189, 0.7543], ["Si", 0.2883, 0.2797, 0.8606], ["N", 0.122, 0.7009, 0.6836], ["Al", 0.9255, 0.9299, 0.9216], ["N", 0.3883, 0.2913, 0.8214], ["Al", 0.7513, 0.0803, 0.7875], ["N", 0.4376, 0.068, 0.6059], ["Si", 0.3, 0.0726, 0.5731], ["N", 0.9683, 0.145, 0.5911], ["N", 0.1727, 0.8447, 0.838], ["N", 0.0362, 0.0604, 0.8141], ["N", 0.2931, 0.9637, 0.5346], ["N", 0.9799, 0.8228, 0.7786], ["Si", 0.368, 0.8554, 0.5016], ["N", 0.0745, 0.3863, 0.6801], ["N", 0.514, 0.5628, 0.6698], ["N", 0.425, 0.0203, 0.8306], ["Si", 0.1891, 0.3804, 0.6436], ["N", 0.4819, 0.4002, 0.7415], ["N", 0.2847, 0.1871, 0.9016], ["Si", 0.8466, 0.2429, 0.5849], ["Al", 0.344, 0.4055, 0.7772], ["Si", 0.0358, 0.9013, 0.8211], ["N", 0.0269, 0.3178, 0.942], ["Al", 0.4965, 0.4435, 0.8422], ["N", 0.4748, 0.3335, 0.6025], ["Si", 0.0342, 0.0126, 0.6048], ["Al", 0.6999, 0.2117, 0.6456], ["Al", 0.875, 0.0079, 0.6834], ["N", 0.0317, 0.9105, 0.5647], ["N", 0.19, 0.801, 0.9279], ["Si", 0.8287, 0.6734, 0.5118], ["N", 0.886, 0.5453, 0.6691], ["N", 0.4899, 0.3103, 0.9624], ["Si", 0.2678, 0.0494, 0.7331], ["N", 0.7049, 0.7026, 0.5488], ["N", 0.4473, 0.7984, 0.8055], ["Si", 0.4047, 0.6643, 0.7779], ["Si", 0.5462, 0.0731, 0.4951], ["N", 0.6244, 0.5474, 0.9721], ["N", 0.5362, 0.2028, 0.6763], ["N", 0.2091, 0.176, 0.9782], ["Si", 0.954, 0.4117, 0.6447], ["N", 0.8887, 0.4149, 0.869], ["Si", 0.4308, 0.2147, 0.6316], ["Si", 0.0714, 0.7018, 0.94], ["Al", 0.4076, 0.2837, 0.7057], ["Si", 0.2182, 0.6733, 0.6392], ["N", 0.1382, 0.5836, 0.4478], ["Al", 0.7565, 0.318, 0.8523], ["N", 0.4791, 0.2041, 0.5176], ["N", 0.217, 0.523, 0.5257], ["Si", 0.0888, 0.2176, 0.4672], ["Al", 0.1013, 0.3018, 0.7266], ["N", 0.5447, 0.658, 0.7517], ["Al", 0.5819, 0.8265, 0.7625], ["N", 0.0781, 0.3902, 0.603], ["N", 0.5747, 0.4771, 0.5252], ["N", 0.3891, 0.4231, 0.4399], ["N", 0.9982, 0.0791, 0.9055], ["N", 0.3701, 0.5375, 0.812], ["Si", 0.656, 0.9709, 0.9056], ["N", 0.4828, 0.485, 0.8984], ["N", 0.3509, 0.7653, 0.6444], ["N", 0.0264, 0.5865, 0.9082], ["N", 0.4191, 0.6931, 0.9511], ["N", 0.6413, 0.142, 0.9893], ["Si", 0.8482, 0.5067, 0.7175], ["N", 0.38, 0.8678, 0.8889], ["Si", 0.497, 0.6965, 0.6378], ["Al", 0.0389, 0.4272, 0.7871], ["Si", 0.0083, 0.1274, 0.7661], ["N", 0.6923, 0.3331, 0.9133], ["N", 0.6179, 0.7959, 0.6369], ["Al", 0.169, 0.5225, 0.5785], ["Al", 0.3201, 0.2889, 0.9541], ["N", 0.0147, 0.9901, 0.6569], ["Si", 0.5798, 0.4301, 0.9362], ["Al", 0.9624, 0.663, 0.7935], ["N", 0.1102, 0.6397, 0.9879], ["Al", 0.4414, 0.4836, 0.6231], ["N", 0.9817, 0.281, 0.7684], ["Al", 0.0603, 0.2422, 0.5566], ["Al", 0.7817, 0.8144, 0.8389], ["N", 0.2301, 0.928, 0.7603], ["N", 0.2968, 0.2644, 0.6603], ["N", 0.9772, 0.693, 0.5284], ["Si", 0.2266, 0.5409, 0.8415], ["Al", 0.1174, 0.4444, 0.9178], ["Al", 0.2613, 0.4682, 0.4761], ["N", 0.0771, 0.5609, 0.8235], ["Si", 0.547, 0.6283, 0.5446], ["Si", 0.6694, 0.4762, 0.4821], ["N", 0.1322, 0.1355, 0.7269], ["Si", 0.4916, 0.8824, 0.8487], ["N", 0.9624, 0.5474, 0.751], ["Al", 0.5672, 0.3219, 0.5546], ["N", 0.9975, 0.3564, 0.4622], ["N", 0.8976, 0.7525, 0.6146], ["Al", 0.7397, 0.7397, 0.6027], ["Si", 0.8585, 0.8849, 0.7522], ["N", 0.5506, 0.0791, 0.9056], ["Al", 0.6085, 0.0579, 0.582], ["N", 0.686, 0.2083, 0.5839], ["N", 0.9041, 0.3218, 0.5432], ["Al", 0.1116, 0.1708, 0.9306], ["N", 0.7662, 0.9727, 0.9413], ["Si", 0.3286, 0.235, 0.5146], ["Al", 0.6708, 0.9, 0.677], ["Al", 0.611, 0.199, 0.9372], ["Al", 0.1295, 0.6549, 0.5039], ["Si", 0.9321, 0.0759, 0.8567], ["Al", 0.1543, 0.0723, 0.668], ["N", 0.6355, 0.3838, 0.8172], ["Si", 0.6273, 0.3504, 0.7657], ["N", 0.3578, 0.9712, 0.9613], ["N", 0.2836, 0.9755, 0.6872], ["N", 0.5651, 0.9447, 0.7205], ["N", 0.2492, 0.2181, 0.5581], ["N", 0.8168, 0.527, 0.4936], ["Al", 0.2361, 0.8143, 0.7161], ["Si", 0.5437, 0.0976, 0.7202], ["Al", 0.943, 0.7195, 0.6682], ["N", 0.7308, 0.8903, 0.787], ["N", 0.2801, 0.6343, 0.8797], ["Si", 0.2409, 0.787, 0.8787], ["Si", 0.8729, 0.3772, 0.4961], ["N", 0.201, 0.0315, 0.6118], ["N", 0.6122, 0.1111, 0.447], ["N", 0.2028, 0.4026, 0.8674], ["Al", 0.4615, 0.1515, 0.798], ["N", 0.9132, 0.9089, 0.8603], ["N", 0.3942, 0.145, 0.7427], ["N", 0.8322, 0.8349, 0.7021], ["N", 0.2705, 0.5148, 0.6327], ["N", 0.8544, 0.6618, 0.8378], ["N", 0.6208, 0.1802, 0.7639], ["N", 0.7594, 0.7713, 0.4747], ["N", 0.0628, 0.1317, 0.5087], ["N", 0.6233, 0.9894, 0.5316], ["N", 0.2433, 0.283, 0.4729], ["Si", 0.3417, 0.8298, 0.9422], ["N", 0.731, 0.0483, 0.6569], ["Al", 0.152, 0.5754, 0.7263], ["N", 0.4521, 0.9616, 0.4699], ["N", 0.8009, 0.1512, 0.8391], ["N", 0.962, 0.8022, 0.9577], ["Al", 0.3868, 0.0431, 0.9048], ["Si", 0.3654, 0.5715, 0.9196], ["N", 0.4831, 0.7517, 0.5163], ["Al", 0.8638, 0.3772, 0.9245], ["N", 0.615, 0.5726, 0.4428], ["N", 0.2803, 0.6736, 0.7464], ["N", 0.8351, 0.3148, 0.6347], ["Al", 0.3044, 0.9084, 0.807], ["Si", 0.0075, 0.76, 0.5767], ["N", 0.1157, 0.1276, 0.426], ["N", 0.4925, 0.6137, 0.5926], ["Si", 0.56, 0.5364, 0.7182], ["Si", 0.9434, 0.56, 0.8634], ["Al", 0.6375, 0.8297, 0.5124], ["N", 0.8508, 0.4105, 0.9808], ["N", 0.1355, 0.6824, 0.5948], ["N", 0.7053, 0.4526, 0.7309], ["N", 0.8801, 0.0478, 0.7451], ["N", 0.2357, 0.785, 0.4794], ["Al", 0.1209, 0.9801, 0.5229], ["N", 0.2676, 0.4671, 0.9508]]}, "structure_after_r2scan": {"lattice_angstrom": [[10.88, 0.0, 0.0], [0.0, 10.88, 0.0], [0.0, 0.0, 32.265]], "sites_fractional": [["Si", 0.0225, 0.0346, 0.4047], ["Si", 0.309, 0.2955, 0.4199], ["Si", 0.0325, 0.4798, 0.4238], ["Si", 0.2169, 0.7244, 0.4283], ["Si", 0.51, 0.0042, 0.4179], ["Si", 0.6995, 0.2374, 0.427], ["Si", 0.4984, 0.508, 0.4114], ["Si", 0.7194, 0.7004, 0.4275], ["Si", 0.1444, 0.3677, 0.3765], ["Si", 0.3767, 0.1246, 0.3797], ["Si", 0.1178, 0.8596, 0.3796], ["Si", 0.3692, 0.6437, 0.3793], ["Si", 0.6151, 0.3667, 0.3751], ["Si", 0.8523, 0.1369, 0.3821], ["Si", 0.6271, 0.8568, 0.3822], ["Si", 0.8769, 0.6042, 0.3866], ["Si", 0.9981, 0.2495, 0.3383], ["Si", 0.2469, 0.9963, 0.3387], ["Si", 0.9896, 0.7375, 0.3386], ["Si", 0.2543, 0.5068, 0.3363], ["Si", 0.4949, 0.2431, 0.3342], ["Si", 0.7458, 0.9954, 0.339], ["Si", 0.4988, 0.7541, 0.336], ["Si", 0.7514, 0.4948, 0.3383], ["Si", 0.125, 0.125, 0.295], ["Si", 0.375, 0.375, 0.295], ["Si", 0.125, 0.625, 0.295], ["Si", 0.375, 0.875, 0.295], ["Si", 0.625, 0.125, 0.295], ["Si", 0.875, 0.375, 0.295], ["Si", 0.625, 0.625, 0.295], ["Si", 0.875, 0.875, 0.295], ["Si", 0.0, 0.0, 0.2529], ["Si", 0.25, 0.25, 0.2529], ["Si", 0.0, 0.5, 0.2529], ["Si", 0.25, 0.75, 0.2529], ["Si", 0.5, 0.0, 0.2529], ["Si", 0.75, 0.25, 0.2529], ["Si", 0.5, 0.5, 0.2529], ["Si", 0.75, 0.75, 0.2529], ["Si", 0.125, 0.375, 0.2107], ["Si", 0.375, 0.125, 0.2107], ["Si", 0.125, 0.875, 0.2107], ["Si", 0.375, 0.625, 0.2107], ["Si", 0.625, 0.375, 0.2107], ["Si", 0.875, 0.125, 0.2107], ["Si", 0.625, 0.875, 0.2107], ["Si", 0.875, 0.625, 0.2107], ["Si", 0.0, 0.25, 0.1686], ["Si", 0.25, 0.0, 0.1686], ["Si", 0.0, 0.75, 0.1686], ["Si", 0.25, 0.5, 0.1686], ["Si", 0.5, 0.25, 0.1686], ["Si", 0.75, 0.0, 0.1686], ["Si", 0.5, 0.75, 0.1686], ["Si", 0.75, 0.5, 0.1686], ["Si", 0.125, 0.125, 0.1264], ["Si", 0.375, 0.375, 0.1264], ["Si", 0.125, 0.625, 0.1264], ["Si", 0.375, 0.875, 0.1264], ["Si", 0.625, 0.125, 0.1264], ["Si", 0.875, 0.375, 0.1264], ["Si", 0.625, 0.625, 0.1264], ["Si", 0.875, 0.875, 0.1264], ["Si", 0.003, 0.0056, 0.082], ["Si", 0.248, 0.2534, 0.0845], ["Si", 0.9967, 0.5041, 0.0846], ["Si", 0.2547, 0.7536, 0.082], ["Si", 0.5093, 0.9872, 0.0827], ["Si", 0.7624, 0.2392, 0.0846], ["Si", 0.4979, 0.4984, 0.0871], ["Si", 0.7438, 0.7554, 0.0839], ["Si", 0.1212, 0.3811, 0.0416], ["Si", 0.3885, 0.1304, 0.0483], ["Si", 0.139, 0.8941, 0.0399], ["Si", 0.3792, 0.6134, 0.0413], ["Si", 0.636, 0.3779, 0.0516], ["Si", 0.8876, 0.1287, 0.0336], ["Si", 0.6266, 0.8571, 0.0315], ["Si", 0.8686, 0.6337, 0.044], ["Si", 0.9737, 0.3125, 0.9942], ["Si", 0.2696, 0.0379, 0.9994], ["Si", 0.0094, 0.753, 0.0065], ["Si", 0.2194, 0.5282, 0.0002], ["Si", 0.5385, 0.2379, 0.0105], ["Si", 0.7363, 0.0162, 0.9937], ["Si", 0.5265, 0.6657, 0.9903], ["Si", 0.7468, 0.4949, 0.0053], ["Al", 0.3369, 0.9364, 0.636], ["N", 0.6406, 0.8588, 0.8686], ["N", 0.7313, 0.3295, 0.4696], ["N", 0.1955, 0.4178, 0.7511], ["Si", 0.2953, 0.2744, 0.8602], ["N", 0.1265, 0.7017, 0.6827], ["Al", 0.9269, 0.9273, 0.9214], ["N", 0.3956, 0.2856, 0.8209], ["Al", 0.7525, 0.0755, 0.788], ["N", 0.4308, 0.0724, 0.6037], ["Si", 0.2913, 0.0734, 0.573], ["N", 0.9656, 0.1448, 0.5888], ["N", 0.1785, 0.8408, 0.8361], ["N", 0.0409, 0.0587, 0.814], ["N", 0.2915, 0.9698, 0.5329], ["N", 0.9842, 0.8184, 0.7785], ["Si", 0.3668, 0.8605, 0.4996], ["N", 0.0725, 0.3725, 0.6768], ["N", 0.515, 0.5647, 0.6685], ["N", 0.4378, 0.0135, 0.8248], ["Si", 0.1911, 0.3792, 0.6419], ["N", 0.4876, 0.3965, 0.7391], ["N", 0.2872, 0.1819, 0.9012], ["Si", 0.8447, 0.2416, 0.5816], ["Al", 0.3457, 0.3912, 0.7746], ["Si", 0.0416, 0.8988, 0.8205], ["N", 0.0284, 0.315, 0.9411], ["Al", 0.4983, 0.4338, 0.8401], ["N", 0.4764, 0.3378, 0.5999], ["Si", 0.0295, 0.0121, 0.6024], ["Al", 0.6997, 0.217, 0.6424], ["Al", 0.8795, 0.009, 0.6886], ["N", 0.0297, 0.9109, 0.5622], ["N", 0.1932, 0.7944, 0.9256], ["Si", 0.8305, 0.6736, 0.51], ["N", 0.8928, 0.5433, 0.6669], ["N", 0.49, 0.3059, 0.9611], ["Si", 0.2669, 0.0529, 0.7326], ["N", 0.7059, 0.704, 0.5469], ["N", 0.4497, 0.7898, 0.8056], ["Si", 0.4084, 0.6576, 0.7773], ["Si", 0.5454, 0.073, 0.4893], ["N", 0.6247, 0.5431, 0.9706], ["N", 0.5403, 0.2034, 0.6722], ["N", 0.2104, 0.1691, 0.9773], ["Si", 0.9565, 0.4089, 0.6415], ["N", 0.8892, 0.4103, 0.8686], ["Si", 0.4314, 0.2201, 0.6296], ["Si", 0.0738, 0.6978, 0.9388], ["Al", 0.4149, 0.2725, 0.7048], ["Si", 0.222, 0.6751, 0.6379], ["N", 0.1401, 0.5861, 0.4466], ["Al", 0.7575, 0.3134, 0.8515], ["N", 0.4826, 0.1979, 0.5194], ["N", 0.2209, 0.5266, 0.5245], ["Si", 0.0915, 0.2194, 0.4658], ["Al", 0.105, 0.2961, 0.7242], ["N", 0.5481, 0.6545, 0.7506], ["Al", 0.581, 0.8249, 0.7623], ["N", 0.0796, 0.3929, 0.6006], ["N", 0.5763, 0.4812, 0.5228], ["N", 0.3913, 0.4239, 0.4389], ["N", 0.999, 0.0764, 0.9048], ["N", 0.3715, 0.5277, 0.8091], ["Si", 0.6578, 0.9663, 0.9054], ["N", 0.4841, 0.4786, 0.8964], ["N", 0.3548, 0.7675, 0.6419], ["N", 0.0316, 0.582, 0.9065], ["N", 0.4207, 0.6885, 0.9491], ["N", 0.6406, 0.1386, 0.9884], ["Si", 0.8526, 0.5077, 0.7154], ["N", 0.3821, 0.8686, 0.8876], ["Si", 0.5009, 0.6985, 0.6365], ["Al", 0.0435, 0.4258, 0.7839], ["Si", 0.0105, 0.1252, 0.7662], ["N", 0.6925, 0.3281, 0.9118], ["N", 0.624, 0.7959, 0.6363], ["Al", 0.1704, 0.5252, 0.5771], ["Al", 0.3199, 0.2857, 0.9544], ["N", 0.0018, 0.9861, 0.654], ["Si", 0.5799, 0.4253, 0.935], ["Al", 0.9672, 0.6585, 0.7932], ["N", 0.1121, 0.6373, 0.9868], ["Al", 0.4421, 0.4858, 0.6221], ["N", 0.9861, 0.279, 0.7672], ["Al", 0.06, 0.2438, 0.5547], ["Al", 0.7847, 0.809, 0.8392], ["N", 0.2307, 0.9302, 0.7599], ["N", 0.3042, 0.2712, 0.6585], ["N", 0.9786, 0.6916, 0.5273], ["Si", 0.2305, 0.5334, 0.8398], ["Al", 0.1206, 0.4393, 0.9165], ["Al", 0.2637, 0.4696, 0.475], ["N", 0.0802, 0.5538, 0.8219], ["Si", 0.548, 0.6325, 0.5426], ["Si", 0.671, 0.4784, 0.4796], ["N", 0.1233, 0.1273, 0.7239], ["Si", 0.4956, 0.8814, 0.8478], ["N", 0.9654, 0.5482, 0.749], ["Al", 0.5693, 0.332, 0.5529], ["N", 0.0013, 0.3594, 0.4611], ["N", 0.8985, 0.7522, 0.6131], ["Al", 0.7409, 0.7397, 0.6007], ["Si", 0.8606, 0.8781, 0.7536], ["N", 0.5503, 0.0725, 0.9052], ["Al", 0.575, 0.0832, 0.5679], ["N", 0.6843, 0.2047, 0.5823], ["N", 0.9022, 0.3215, 0.5408], ["Al", 0.1115, 0.1671, 0.9306], ["N", 0.768, 0.9712, 0.9409], ["Si", 0.3289, 0.23, 0.5146], ["Al", 0.6798, 0.8846, 0.6792], ["Al", 0.6119, 0.1944, 0.9363], ["Al", 0.1312, 0.6564, 0.5025], ["Si", 0.9343, 0.072, 0.8563], ["Al", 0.1444, 0.0573, 0.668], ["N", 0.6396, 0.3766, 0.8147], ["Si", 0.6328, 0.3463, 0.7629], ["N", 0.3572, 0.9638, 0.9619], ["N", 0.282, 0.9732, 0.6867], ["N", 0.5713, 0.9414, 0.7197], ["N", 0.2473, 0.2196, 0.5578], ["N", 0.8179, 0.5276, 0.4919], ["Al", 0.2388, 0.8164, 0.7166], ["Si", 0.6058, 0.0912, 0.7082], ["Al", 0.9495, 0.7177, 0.6661], ["N", 0.7322, 0.8843, 0.7871], ["N", 0.2857, 0.6298, 0.8768], ["Si", 0.246, 0.7824, 0.8768], ["Si", 0.8735, 0.3778, 0.4937], ["N", 0.1947, 0.0297, 0.6118], ["N", 0.6061, 0.116, 0.4423], ["N", 0.2068, 0.3961, 0.866], ["Al", 0.4638, 0.1458, 0.7924], ["N", 0.917, 0.9055, 0.8593], ["N", 0.3757, 0.159, 0.7441], ["N", 0.8372, 0.8309, 0.7025], ["N", 0.2709, 0.5165, 0.6313], ["N", 0.8588, 0.6569, 0.8369], ["N", 0.6319, 0.1768, 0.7581], ["N", 0.7616, 0.7705, 0.473], ["N", 0.0634, 0.1331, 0.5071], ["N", 0.6244, 0.9921, 0.5255], ["N", 0.248, 0.2816, 0.4726], ["Si", 0.3424, 0.8246, 0.941], ["N", 0.7276, 0.0663, 0.6727], ["Al", 0.1586, 0.5774, 0.7259], ["N", 0.4447, 0.9663, 0.4661], ["N", 0.8027, 0.1464, 0.8386], ["N", 0.965, 0.7985, 0.9562], ["Al", 0.3869, 0.0386, 0.9087], ["Si", 0.3673, 0.5663, 0.9177], ["N", 0.4838, 0.757, 0.5146], ["Al", 0.8644, 0.3719, 0.9239], ["N", 0.6171, 0.5747, 0.4405], ["N", 0.2845, 0.6756, 0.7459], ["N", 0.8335, 0.3171, 0.6307], ["Al", 0.3113, 0.9046, 0.8049], ["Si", 0.0086, 0.7605, 0.5751], ["N", 0.1216, 0.1302, 0.4246], ["N", 0.4985, 0.6152, 0.5913], ["Si", 0.5618, 0.5336, 0.7167], ["Si", 0.9464, 0.5536, 0.8626], ["Al", 0.6407, 0.8313, 0.5098], ["N", 0.8501, 0.4049, 0.9799], ["N", 0.1365, 0.6849, 0.5939], ["N", 0.7103, 0.4512, 0.7282], ["N", 0.8836, 0.0409, 0.7473], ["N", 0.2331, 0.7902, 0.4785], ["Al", 0.119, 0.9788, 0.5195], ["N", 0.2689, 0.4637, 0.9494]]}, "definitions": "The barrier for holes is the channel's valence edge less the insulator's, and that for electrons is the insulator's conduction edge less the channel's. By our own rule, the glass's valence edge passes over one filled level for every 20 anions, which in oxides usually puts it 0.2 to 0.7 eV under the highest, and with nitrogen can put it further. Its conduction edge passes over up to as many empty levels that are spread over fewer than ten atoms.", "notes_on_the_results": {"why_null": "Most of this design's stacks have no gap, so charge can cross their interfaces and pin the line-up. The mean barriers are left null, as are those of each stack with no gap."}, "run_times": ["r²SCAN and HSE06 on the channel's crystal in our DFT code (8 atoms): 26 s on 16 vCPUs (Intel Xeon).", "melt, quench and vibrations of the glass with PET-MAD, 6 runs (130 atoms): 1,259 to 3,785 s each on 4 vCPUs (AMD EPYC, Intel Xeon).", "r²SCAN relaxation of the glass in our DFT code, 5 runs (130 atoms): 117 to 394 s each on 16 vCPUs (AMD EPYC, Intel Xeon).", "levels of the glass in our DFT code, once with HSE06 and twice with dielectric-dependent PBE0, 5 runs (130 atoms): 137 to 277 s each on 16 vCPUs (AMD EPYC, Intel Xeon).", "r²SCAN relaxation of the glass in our DFT code, with no result: 255 s on 16 vCPUs (Intel Xeon).", "melt and quench of the insulator on the channel with PET-MAD, 10 runs (259 atoms): 1,031 to 1,644 s each on 16 vCPUs (AMD EPYC, Intel Xeon).", "r²SCAN relaxation of the stack in our DFT code, 10 runs (259 atoms): 80 to 393 s each on 16 vCPUs (AMD EPYC)."]}